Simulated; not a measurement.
{"formula": "Li2GeO3", "space_group": "Cmc2_1", "property": "permittivity and refractive index", "units": {}, "notes": ["The starting structure is a measured one from the Crystallography Open Database, with 12 atoms in the primitive cell.", "A method without structure_from relaxed the crystal itself. Its time sums all of its runs on this crystal, with any search of magnetic orders. A method with structure_from starts from that ground state, whose runs its time leaves out, and so does one with relaxed_again_from, which then relaxes the crystal by its own method. Runs on elements and free atoms, which many crystals share, are mostly left out too. Machines differ, so like runs' times can differ severalfold. K-points are counted before symmetry."], "notes_on_several_methods": [{"methods": ["B3LYP", "HSE06 in our DFT code, on the structure from HSE06", "HSE06+D3", "HSEsol", "PBE0", "r²SCAN0", "r²SCANh"], "note": "The force constants come from a coarser k-mesh than usual, and are corrected by the change that r²SCAN shows between the two."}], "calculated": {"the local density approximation": [{"method": "LDA", "program": "our DFT code", "structure_from": "LDA", "calculation": "the dielectric response", "qualified_as": {"refractive index": "of the electrons alone, at long wavelengths", "birefringence": "of the electrons alone, at long wavelengths; in size"}, "values": {"static permittivity": 6.56, "electronic permittivity": 3.08, "refractive index": 1.76, "birefringence": 0.0418}, "details": {"static permittivity": "a mean over directions, with 5.79 along a, 6.18 along b and 7.7 along c of the calculated Cmc2_1 cell", "electronic permittivity": "a mean over directions, with 3.03 along a, 3.04 along b and 3.18 along c of the calculated Cmc2_1 cell", "refractive index": "a mean over directions, with 1.74 along a, 1.74 along b and 1.78 along c of the calculated Cmc2_1 cell"}, "vCPU_hours": 0.27, "longest_run": "Our DFT code, LDA DFPT Γ-point phonons, permittivity and Born charges with their ground state (12 atoms, 96 k-points, 384-point k-mesh for the field's response in a reduced basis): 60 s on 16 vCPUs (Intel Xeon)"}], "GGAs": [{"method": "BLYP", "program": "our DFT code", "structure_from": "BLYP", "calculation": "the dielectric response", "qualified_as": {"refractive index": "of the electrons alone, at long wavelengths", "birefringence": "of the electrons alone, at long wavelengths; in size"}, "values": {"static permittivity": 7.15, "electronic permittivity": 2.99, "refractive index": 1.73, "birefringence": 0.0463}, "details": {"static permittivity": "a mean over directions, with 6.53 along a, 6.65 along b and 8.26 along c of the calculated Cmc2_1 cell", "electronic permittivity": "a mean over directions, with 2.93 along a, 2.94 along b and 3.09 along c of the calculated Cmc2_1 cell", "refractive index": "a mean over directions, with 1.71 along a, 1.71 along b and 1.76 along c of the calculated Cmc2_1 cell"}, "vCPU_hours": 0.26, "longest_run": "Our DFT code, BLYP DFPT Γ-point phonons, permittivity and Born charges with their ground state (12 atoms, 72 k-points, 288-point k-mesh for the field's response in a reduced basis): 58 s on 16 vCPUs (Intel Xeon)"}, {"method": "PBE", "program": "our DFT code", "structure_from": "PBE", "calculation": "the dielectric response", "qualified_as": {"refractive index": "of the electrons alone, at long wavelengths", "birefringence": "of the electrons alone, at long wavelengths; in size"}, "values": {"static permittivity": 7.03, "electronic permittivity": 3.03, "refractive index": 1.74, "birefringence": 0.0479}, "details": {"static permittivity": "a mean over directions, with 6.33 along a, 6.55 along b and 8.21 along c of the calculated Cmc2_1 cell", "electronic permittivity": "a mean over directions, with 2.97 along a, 2.98 along b and 3.14 along c of the calculated Cmc2_1 cell", "refractive index": "a mean over directions, with 1.72 along a, 1.73 along b and 1.77 along c of the calculated Cmc2_1 cell"}, "vCPU_hours": 0.79, "longest_run": "Our DFT code, PBE DFPT Γ-point phonons, permittivity and Born charges with their ground state (12 atoms, 72 k-points, 288-point k-mesh for the field's response in a reduced basis): 3.0 min on 16 vCPUs (Intel Xeon)"}, {"method": "PBEsol", "program": "our DFT code", "structure_from": "PBEsol", "calculation": "the dielectric response", "qualified_as": {"refractive index": "of the electrons alone, at long wavelengths", "birefringence": "of the electrons alone, at long wavelengths; in size"}, "values": {"static permittivity": 6.84, "electronic permittivity": 3.07, "refractive index": 1.75, "birefringence": 0.0461}, "details": {"static permittivity": "a mean over directions, with 6.08 along a, 6.38 along b and 8.05 along c of the calculated Cmc2_1 cell", "electronic permittivity": "a mean over directions, with 3.01 along a, 3.02 along b and 3.17 along c of the calculated Cmc2_1 cell", "refractive index": "a mean over directions, with 1.74 along a, 1.74 along b and 1.78 along c of the calculated Cmc2_1 cell"}, "vCPU_hours": 0.24, "longest_run": "Our DFT code, PBEsol DFPT Γ-point phonons, permittivity and Born charges with their ground state (12 atoms, 96 k-points, 384-point k-mesh for the field's response in a reduced basis): 55 s on 16 vCPUs (Intel Xeon)"}, {"method": "PBEsol", "program": "our DFT code", "structure_from": "r²SCAN", "calculation": "the electrons' response", "qualified_as": {"electronic permittivity": "on the structure from r²SCAN", "refractive index": "on the structure from r²SCAN, of the electrons alone, at long wavelengths", "birefringence": "on the structure from r²SCAN, of the electrons alone, at long wavelengths; in size"}, "values": {"electronic permittivity": 3.05, "refractive index": 1.75, "birefringence": 0.0445}, "details": {"electronic permittivity": "a mean over directions, with 2.99 along a, 3 along b and 3.15 along c of the calculated Cmc2_1 cell", "refractive index": "a mean over directions, with 1.73 along a, 1.73 along b and 1.77 along c of the calculated Cmc2_1 cell"}, "vCPU_hours": 0.16, "longest_run": "Our DFT code, PBEsol DFPT permittivity and Born charges with their ground state (12 atoms, 96 k-points, 384-point k-mesh for the field's response in a reduced basis): 2.2 min on 4 vCPUs (Intel Xeon)"}, {"method": "revPBE", "program": "our DFT code", "structure_from": "revPBE", "calculation": "the dielectric response", "qualified_as": {"refractive index": "of the electrons alone, at long wavelengths", "birefringence": "of the electrons alone, at long wavelengths; in size"}, "values": {"static permittivity": 7.28, "electronic permittivity": 2.98, "refractive index": 1.73, "birefringence": 0.0495}, "details": {"static permittivity": "a mean over directions, with 6.63 along a, 6.75 along b and 8.45 along c of the calculated Cmc2_1 cell", "electronic permittivity": "a mean over directions, with 2.92 along a, 2.93 along b and 3.09 along c of the calculated Cmc2_1 cell", "refractive index": "a mean over directions, with 1.71 along a, 1.71 along b and 1.76 along c of the calculated Cmc2_1 cell"}, "vCPU_hours": 0.89, "longest_run": "Our DFT code, revPBE DFPT Γ-point phonons, permittivity and Born charges with their ground state (12 atoms, 72 k-points, 288-point k-mesh for the field's response in a reduced basis): 3.3 min on 16 vCPUs (Intel Xeon)"}, {"method": "RPBE", "program": "our DFT code", "structure_from": "RPBE", "calculation": "the dielectric response", "qualified_as": {"refractive index": "of the electrons alone, at long wavelengths", "birefringence": "of the electrons alone, at long wavelengths; in size"}, "values": {"static permittivity": 7.31, "electronic permittivity": 2.97, "refractive index": 1.72, "birefringence": 0.0502}, "details": {"static permittivity": "a mean over directions, with 6.66 along a, 6.78 along b and 8.49 along c of the calculated Cmc2_1 cell", "electronic permittivity": "a mean over directions, with 2.91 along a, 2.92 along b and 3.08 along c of the calculated Cmc2_1 cell", "refractive index": "a mean over directions, with 1.71 along a, 1.71 along b and 1.76 along c of the calculated Cmc2_1 cell"}, "vCPU_hours": 0.24, "longest_run": "Our DFT code, RPBE DFPT Γ-point phonons, permittivity and Born charges with their ground state (12 atoms, 72 k-points, 288-point k-mesh for the field's response in a reduced basis): 55 s on 16 vCPUs (Intel Xeon)"}], "GGAs with dispersion forces": [{"method": "PBE+D3", "program": "our DFT code", "structure_from": "PBE+D3", "calculation": "the dielectric response", "qualified_as": {"refractive index": "of the electrons alone, at long wavelengths", "birefringence": "of the electrons alone, at long wavelengths; in size"}, "values": {"static permittivity": 6.71, "electronic permittivity": 3.06, "refractive index": 1.75, "birefringence": 0.0479}, "details": {"static permittivity": "a mean over directions, with 5.9 along a, 6.29 along b and 7.93 along c of the calculated Cmc2_1 cell", "electronic permittivity": "a mean over directions, with 3 along a, 3.01 along b and 3.17 along c of the calculated Cmc2_1 cell", "refractive index": "a mean over directions, with 1.73 along a, 1.74 along b and 1.78 along c of the calculated Cmc2_1 cell"}, "vCPU_hours": 0.23, "longest_run": "Our DFT code, PBE+D3 DFPT Γ-point phonons, permittivity and Born charges with their ground state (12 atoms, 96 k-points, 384-point k-mesh for the field's response in a reduced basis): 51 s on 16 vCPUs (Intel Xeon)"}, {"method": "revPBE+D3", "program": "our DFT code", "structure_from": "revPBE+D3", "calculation": "the dielectric response", "qualified_as": {"refractive index": "of the electrons alone, at long wavelengths", "birefringence": "of the electrons alone, at long wavelengths; in size"}, "values": {"static permittivity": 6.6, "electronic permittivity": 3.04, "refractive index": 1.74, "birefringence": 0.0491}, "details": {"static permittivity": "a mean over directions, with 5.74 along a, 6.19 along b and 7.85 along c of the calculated Cmc2_1 cell", "electronic permittivity": "a mean over directions, with 2.98 along a, 2.99 along b and 3.15 along c of the calculated Cmc2_1 cell", "refractive index": "a mean over directions, with 1.73 along a, 1.73 along b and 1.77 along c of the calculated Cmc2_1 cell"}, "vCPU_hours": 0.27, "longest_run": "Our DFT code, revPBE+D3 DFPT Γ-point phonons, permittivity and Born charges with their ground state (12 atoms, 96 k-points, 384-point k-mesh for the field's response in a reduced basis): 61 s on 16 vCPUs (Intel Xeon)"}], "meta-GGAs": [{"method": "r²SCAN", "program": "our DFT code", "structure_from": "r²SCAN", "calculation": "the dielectric response", "qualified_as": {"refractive index": "of the electrons alone, at long wavelengths", "birefringence": "of the electrons alone, at long wavelengths; in size"}, "values": {"static permittivity": 6.41, "electronic permittivity": 2.86, "refractive index": 1.69, "birefringence": 0.0352}, "details": {"static permittivity": "a mean over directions, with 5.76 along a, 6 along b and 7.48 along c of the calculated Cmc2_1 cell", "electronic permittivity": "a mean over directions, with 2.82 along a, 2.82 along b and 2.94 along c of the calculated Cmc2_1 cell", "refractive index": "a mean over directions, with 1.68 along a, 1.68 along b and 1.71 along c of the calculated Cmc2_1 cell"}, "vCPU_hours": 1.6, "longest_run": "Our DFT code, r²SCAN DFPT Γ-point phonons, permittivity and Born charges with their ground state (12 atoms, 96 k-points): 6.0 min on 16 vCPUs (Intel Xeon)"}, {"method": "r²SCAN", "program": "VASP 6.6.1", "structure_from": "r²SCAN", "calculation": "the dielectric response", "qualified_as": {"refractive index": "of the electrons alone, at long wavelengths", "birefringence": "of the electrons alone, at long wavelengths; in size"}, "notes": ["VASP calculated the response to a field from finite fields, and the vibrations at Γ from displacements in r²SCAN, for the crystal as our DFT code relaxed it."], "values": {"static permittivity": 6.28, "electronic permittivity": 2.86, "refractive index": 1.69, "birefringence": 0.0353}, "details": {"static permittivity": "a mean over directions, with 5.69 along a, 6 along b and 7.14 along c of the calculated Cmc2_1 cell", "electronic permittivity": "a mean over directions, with 2.82 along a, 2.82 along b and 2.94 along c of the calculated Cmc2_1 cell", "refractive index": "a mean over directions, with 1.68 along a, 1.68 along b and 1.71 along c of the calculated Cmc2_1 cell"}}, {"method": "r²SCAN", "program": "our DFT code", "structure_from": "r²SCAN+rVV10", "calculation": "the dielectric response", "qualified_as": {"refractive index": "of the electrons alone, at long wavelengths", "birefringence": "of the electrons alone, at long wavelengths; in size"}, "values": {"electronic permittivity": 2.87, "refractive index": 1.69, "birefringence": 0.0354}, "details": {"electronic permittivity": "a mean over directions, with 2.83 along a, 2.83 along b and 2.95 along c of the calculated Cmc2_1 cell", "refractive index": "a mean over directions, with 1.68 along a, 1.68 along b and 1.72 along c of the calculated Cmc2_1 cell"}, "vCPU_hours": 7.4, "longest_run": "Our DFT code, r²SCAN+rVV10 finite-difference Γ-point phonons with their ground state (12 atoms, 96 k-points): 26 min on 16 vCPUs (Intel Xeon)", "time_is_shared_with": ["r²SCAN+rVV10"]}, {"method": "r²SCAN", "program": "our DFT code", "structure_from": "r²SCAN+D4", "calculation": "the dielectric response", "qualified_as": {"refractive index": "of the electrons alone, at long wavelengths", "birefringence": "of the electrons alone, at long wavelengths; in size"}, "values": {"electronic permittivity": 2.87, "refractive index": 1.69, "birefringence": 0.0352}, "details": {"electronic permittivity": "a mean over directions, with 2.83 along a, 2.83 along b and 2.95 along c of the calculated Cmc2_1 cell", "refractive index": "a mean over directions, with 1.68 along a, 1.68 along b and 1.72 along c of the calculated Cmc2_1 cell"}, "vCPU_hours": 1.1, "longest_run": "Our DFT code, r²SCAN+D4 finite-difference Γ-point phonons with their ground state (12 atoms, 96 k-points): 3.5 min on 16 vCPUs (AMD EPYC)", "time_is_shared_with": ["r²SCAN+D4"]}, {"method": "r²SCAN with independent particles and r²SCAN's gap", "program": "our DFT code", "structure_from": "r²SCAN", "calculation": "an absorption spectrum", "qualified_as": {"electronic permittivity": "a mean over directions"}, "values": {"electronic permittivity": 2.99}, "vCPU_hours": 0.84, "longest_run": "Our DFT code, r²SCAN single point with independent-particle optics (12 atoms, 120 k-points, 31 empty bands): 12 min on 4 vCPUs (Intel Xeon)", "time_is_shared_with": ["r²SCAN with independent particles and r²SCAN's gap, at 589 nm", "r²SCAN with independent particles and r²SCAN's gap, at long wavelengths"]}, {"method": "r²SCAN with independent particles and r²SCAN's gap, at 589 nm", "program": "our DFT code", "structure_from": "r²SCAN", "calculation": "an absorption spectrum", "qualified_as": {"refractive index": "a mean over directions", "birefringence": "in size"}, "values": {"refractive index": 1.76, "birefringence": 0.032}, "vCPU_hours": 0.84, "longest_run": "Our DFT code, r²SCAN single point with independent-particle optics (12 atoms, 120 k-points, 31 empty bands): 12 min on 4 vCPUs (Intel Xeon)", "time_is_shared_with": ["r²SCAN with independent particles and r²SCAN's gap", "r²SCAN with independent particles and r²SCAN's gap, at long wavelengths"]}, {"method": "r²SCAN with independent particles and r²SCAN's gap, at long wavelengths", "program": "our DFT code", "structure_from": "r²SCAN", "calculation": "an absorption spectrum", "qualified_as": {"refractive index": "a mean over directions", "birefringence": "in size"}, "values": {"refractive index": 1.73, "birefringence": 0.0309}, "vCPU_hours": 0.84, "longest_run": "Our DFT code, r²SCAN single point with independent-particle optics (12 atoms, 120 k-points, 31 empty bands): 12 min on 4 vCPUs (Intel Xeon)", "time_is_shared_with": ["r²SCAN with independent particles and r²SCAN's gap", "r²SCAN with independent particles and r²SCAN's gap, at 589 nm"]}, {"method": "r²SCAN+D3", "program": "our DFT code", "structure_from": "r²SCAN+D3", "calculation": "the dielectric response", "qualified_as": {"refractive index": "of the electrons alone, at long wavelengths", "birefringence": "of the electrons alone, at long wavelengths; in size"}, "values": {"static permittivity": 6.29, "electronic permittivity": 2.87, "refractive index": 1.69, "birefringence": 0.0352}, "details": {"static permittivity": "a mean over directions, with 5.59 along a, 5.9 along b and 7.38 along c of the calculated Cmc2_1 cell", "electronic permittivity": "a mean over directions, with 2.83 along a, 2.83 along b and 2.95 along c of the calculated Cmc2_1 cell", "refractive index": "a mean over directions, with 1.68 along a, 1.68 along b and 1.72 along c of the calculated Cmc2_1 cell"}, "vCPU_hours": 0.54, "longest_run": "Our DFT code, r²SCAN+D3 DFPT Γ-point phonons, permittivity and Born charges with their ground state (12 atoms, 96 k-points): 2.0 min on 16 vCPUs (Intel Xeon)"}, {"method": "r²SCAN+D4", "program": "our DFT code", "structure_from": "r²SCAN+D4", "calculation": "the dielectric response", "values": {"static permittivity": 6.35}, "details": {"static permittivity": "a mean over directions, with 5.67 along a, 5.95 along b and 7.42 along c of the calculated Cmc2_1 cell"}, "vCPU_hours": 1.1, "longest_run": "Our DFT code, r²SCAN+D4 finite-difference Γ-point phonons with their ground state (12 atoms, 96 k-points): 3.5 min on 16 vCPUs (AMD EPYC)", "time_is_shared_with": ["r²SCAN"]}, {"method": "r²SCAN+rVV10", "program": "our DFT code", "structure_from": "r²SCAN+rVV10", "calculation": "the dielectric response", "values": {"static permittivity": 6.32}, "details": {"static permittivity": "a mean over directions, with 5.62 along a, 5.93 along b and 7.42 along c of the calculated Cmc2_1 cell"}, "vCPU_hours": 7.4, "longest_run": "Our DFT code, r²SCAN+rVV10 finite-difference Γ-point phonons with their ground state (12 atoms, 96 k-points): 26 min on 16 vCPUs (Intel Xeon)", "time_is_shared_with": ["r²SCAN"]}], "hybrid functionals": [{"method": "B3LYP", "program": "our DFT code", "structure_from": "B3LYP", "calculation": "the dielectric response", "qualified_as": {"refractive index": "of the electrons alone, at long wavelengths", "birefringence": "of the electrons alone, at long wavelengths; in size"}, "values": {"static permittivity": 6.63, "electronic permittivity": 2.76, "refractive index": 1.66, "birefringence": 0.032}, "details": {"static permittivity": "a mean over directions, with 6.18 along a, 6.17 along b and 7.53 along c of the calculated Cmc2_1 cell", "electronic permittivity": "a mean over directions, with 2.73 along a, 2.72 along b and 2.82 along c of the calculated Cmc2_1 cell", "refractive index": "a mean over directions, with 1.65 along a, 1.65 along b and 1.68 along c of the calculated Cmc2_1 cell"}, "vCPU_hours": 5.6, "longest_run": "Our DFT code, B3LYP DFPT Γ-point phonons with their ground state (12 atoms, 36 k-points): 9.6 min on 16 vCPUs (AMD EPYC)"}, {"method": "HSE06", "program": "our DFT code", "structure_from": "HSE06", "calculation": "the dielectric response", "qualified_as": {"refractive index": "of the electrons alone, at long wavelengths", "birefringence": "of the electrons alone, at long wavelengths; in size"}, "values": {"static permittivity": 6.5, "electronic permittivity": 2.76, "refractive index": 1.66, "birefringence": 0.0314}, "details": {"static permittivity": "a mean over directions, with 5.98 along a, 6.05 along b and 7.46 along c of the calculated Cmc2_1 cell", "electronic permittivity": "a mean over directions, with 2.73 along a, 2.72 along b and 2.82 along c of the calculated Cmc2_1 cell", "refractive index": "a mean over directions, with 1.65 along a, 1.65 along b and 1.68 along c of the calculated Cmc2_1 cell"}, "vCPU_hours": 4.9, "longest_run": "Our DFT code, HSE06 DFPT permittivity and Born charges with their ground state (12 atoms, 3×3×3 k-mesh, 4×4×4 k-mesh for the field's response in a reduced basis, 3×3×3 k-mesh for the exact exchange in that response): 9.3 min on 16 vCPUs (AMD EPYC)"}, {"method": "HSE06", "program": "our DFT code", "structure_from": "r²SCAN", "calculation": "the electrons' response", "qualified_as": {"electronic permittivity": "on the structure from r²SCAN", "refractive index": "on the structure from r²SCAN, of the electrons alone, at long wavelengths", "birefringence": "on the structure from r²SCAN, of the electrons alone, at long wavelengths; in size"}, "values": {"electronic permittivity": 2.77, "refractive index": 1.67, "birefringence": 0.0324}, "details": {"electronic permittivity": "a mean over directions, with 2.74 along a, 2.74 along b and 2.84 along c of the calculated Cmc2_1 cell", "refractive index": "a mean over directions, with 1.66 along a, 1.65 along b and 1.69 along c of the calculated Cmc2_1 cell"}, "vCPU_hours": 1.7, "longest_run": "Our DFT code, HSE06 DFPT permittivity and Born charges with their ground state (12 atoms, 3×3×3 k-mesh, 4×4×4 k-mesh for the field's response in a reduced basis, 3×3×3 k-mesh for the exact exchange in that response): 6.2 min on 16 vCPUs (Intel Xeon)"}, {"method": "HSE06+D3", "program": "our DFT code", "structure_from": "HSE06+D3", "calculation": "the dielectric response", "qualified_as": {"refractive index": "of the electrons alone, at long wavelengths", "birefringence": "of the electrons alone, at long wavelengths; in size"}, "values": {"static permittivity": 6.18, "electronic permittivity": 2.79, "refractive index": 1.67, "birefringence": 0.0315}, "details": {"static permittivity": "a mean over directions, with 5.51 along a, 5.79 along b and 7.24 along c of the calculated Cmc2_1 cell", "electronic permittivity": "a mean over directions, with 2.76 along a, 2.75 along b and 2.86 along c of the calculated Cmc2_1 cell", "refractive index": "a mean over directions, with 1.66 along a, 1.66 along b and 1.69 along c of the calculated Cmc2_1 cell"}, "vCPU_hours": 3.6, "longest_run": "Our DFT code, HSE06+D3 DFPT Γ-point phonons with their ground state (12 atoms, 36 k-points): 6.4 min on 16 vCPUs (Intel Xeon)"}, {"method": "HSEsol", "program": "our DFT code", "structure_from": "HSEsol", "calculation": "the dielectric response", "qualified_as": {"refractive index": "of the electrons alone, at long wavelengths", "birefringence": "of the electrons alone, at long wavelengths; in size"}, "values": {"static permittivity": 6.36, "electronic permittivity": 2.79, "refractive index": 1.67, "birefringence": 0.0308}, "details": {"static permittivity": "a mean over directions, with 5.76 along a, 5.94 along b and 7.38 along c of the calculated Cmc2_1 cell", "electronic permittivity": "a mean over directions, with 2.76 along a, 2.75 along b and 2.85 along c of the calculated Cmc2_1 cell", "refractive index": "a mean over directions, with 1.66 along a, 1.66 along b and 1.69 along c of the calculated Cmc2_1 cell"}, "vCPU_hours": 6.0, "longest_run": "Our DFT code, HSEsol DFPT permittivity and Born charges with their ground state (12 atoms, 3×3×3 k-mesh, 4×4×4 k-mesh for the field's response in a reduced basis, 3×3×3 k-mesh for the exact exchange in that response): 14 min on 16 vCPUs (AMD EPYC)"}, {"method": "PBE0", "program": "our DFT code", "structure_from": "PBE0", "calculation": "the dielectric response", "qualified_as": {"refractive index": "of the electrons alone, at long wavelengths", "birefringence": "of the electrons alone, at long wavelengths; in size"}, "values": {"static permittivity": 6.49, "electronic permittivity": 2.75, "refractive index": 1.66, "birefringence": 0.0308}, "details": {"static permittivity": "a mean over directions, with 5.97 along a, 6.05 along b and 7.46 along c of the calculated Cmc2_1 cell", "electronic permittivity": "a mean over directions, with 2.73 along a, 2.72 along b and 2.82 along c of the calculated Cmc2_1 cell", "refractive index": "a mean over directions, with 1.65 along a, 1.65 along b and 1.68 along c of the calculated Cmc2_1 cell"}, "vCPU_hours": 5.1, "longest_run": "Our DFT code, PBE0 DFPT permittivity and Born charges with their ground state (12 atoms, 90 k-points): 7.7 min on 16 vCPUs (AMD EPYC)"}, {"method": "r²SCAN with independent particles and HSE06's gap", "program": "our DFT code", "structure_from": "r²SCAN", "calculation": "an absorption spectrum", "qualified_as": {"electronic permittivity": "a mean over directions"}, "values": {"electronic permittivity": 2.8}, "vCPU_hours": 0.46, "longest_run": "Our DFT code, r²SCAN single point with independent-particle optics (12 atoms, 120 k-points, 31 empty bands): 4.8 min on 4 vCPUs (Intel Xeon)", "time_is_shared_with": ["r²SCAN with independent particles and HSE06's gap, at 589 nm", "r²SCAN with independent particles and HSE06's gap, at long wavelengths"]}, {"method": "r²SCAN with independent particles and HSE06's gap, at 589 nm", "program": "our DFT code", "structure_from": "r²SCAN", "calculation": "an absorption spectrum", "qualified_as": {"refractive index": "a mean over directions", "birefringence": "in size"}, "values": {"refractive index": 1.69, "birefringence": 0.0289}, "vCPU_hours": 0.46, "longest_run": "Our DFT code, r²SCAN single point with independent-particle optics (12 atoms, 120 k-points, 31 empty bands): 4.8 min on 4 vCPUs (Intel Xeon)", "time_is_shared_with": ["r²SCAN with independent particles and HSE06's gap", "r²SCAN with independent particles and HSE06's gap, at long wavelengths"]}, {"method": "r²SCAN with independent particles and HSE06's gap, at long wavelengths", "program": "our DFT code", "structure_from": "r²SCAN", "calculation": "an absorption spectrum", "qualified_as": {"refractive index": "a mean over directions", "birefringence": "in size"}, "values": {"refractive index": 1.67, "birefringence": 0.0279}, "vCPU_hours": 0.46, "longest_run": "Our DFT code, r²SCAN single point with independent-particle optics (12 atoms, 120 k-points, 31 empty bands): 4.8 min on 4 vCPUs (Intel Xeon)", "time_is_shared_with": ["r²SCAN with independent particles and HSE06's gap", "r²SCAN with independent particles and HSE06's gap, at 589 nm"]}, {"method": "r²SCAN0", "program": "our DFT code", "structure_from": "r²SCAN0", "calculation": "the dielectric response", "qualified_as": {"refractive index": "of the electrons alone, at long wavelengths", "birefringence": "of the electrons alone, at long wavelengths; in size"}, "values": {"static permittivity": 6.16, "electronic permittivity": 2.69, "refractive index": 1.64, "birefringence": 0.0277}, "details": {"static permittivity": "a mean over directions, with 5.59 along a, 5.76 along b and 7.12 along c of the calculated Cmc2_1 cell", "electronic permittivity": "a mean over directions, with 2.66 along a, 2.65 along b and 2.74 along c of the calculated Cmc2_1 cell", "refractive index": "a mean over directions, with 1.63 along a, 1.63 along b and 1.66 along c of the calculated Cmc2_1 cell"}, "vCPU_hours": 4.6, "longest_run": "Our DFT code, r²SCAN0 DFPT Γ-point phonons with their ground state (12 atoms, 36 k-points): 6.2 min on 16 vCPUs (AMD EPYC)"}, {"method": "r²SCANh", "program": "our DFT code", "structure_from": "r²SCANh", "calculation": "the dielectric response", "qualified_as": {"refractive index": "of the electrons alone, at long wavelengths", "birefringence": "of the electrons alone, at long wavelengths; in size"}, "values": {"static permittivity": 6.3, "electronic permittivity": 2.78, "refractive index": 1.67, "birefringence": 0.0317}, "details": {"static permittivity": "a mean over directions, with 5.68 along a, 5.89 along b and 7.32 along c of the calculated Cmc2_1 cell", "electronic permittivity": "a mean over directions, with 2.75 along a, 2.74 along b and 2.85 along c of the calculated Cmc2_1 cell", "refractive index": "a mean over directions, with 1.66 along a, 1.66 along b and 1.69 along c of the calculated Cmc2_1 cell"}, "vCPU_hours": 4.7, "longest_run": "Our DFT code, r²SCANh DFPT permittivity and Born charges with their ground state (12 atoms, 90 k-points): 7.9 min on 16 vCPUs (AMD EPYC)"}], "GW and the Bethe–Salpeter equation": [{"method": "r²SCAN with independent particles and G₀W₀'s gap", "program": "our DFT code", "structure_from": "r²SCAN", "calculation": "an absorption spectrum", "qualified_as": {"electronic permittivity": "a mean over directions"}, "values": {"electronic permittivity": 2.62}, "vCPU_hours": 3.3, "longest_run": "Our DFT code, G₀W₀@r²SCAN quasiparticle energies with their ground state (12 atoms, 2×2×2 k-mesh, 1,244 bands, 260 eV screening cutoff): 14 min on 4 vCPUs (Intel Xeon)", "time_is_shared_with": ["r²SCAN with independent particles and G₀W₀'s gap, at 589 nm", "r²SCAN with independent particles and G₀W₀'s gap, at long wavelengths"]}, {"method": "r²SCAN with independent particles and G₀W₀'s gap, at 589 nm", "program": "our DFT code", "structure_from": "r²SCAN", "calculation": "an absorption spectrum", "qualified_as": {"refractive index": "a mean over directions", "birefringence": "in size"}, "notes": ["A shift to G₀W₀'s gap, with no excitons to draw the absorption back down, tends to make the index and its dispersion too low, most where the gap is wide."], "values": {"refractive index": 1.63, "birefringence": 0.0257}, "vCPU_hours": 3.3, "longest_run": "Our DFT code, G₀W₀@r²SCAN quasiparticle energies with their ground state (12 atoms, 2×2×2 k-mesh, 1,244 bands, 260 eV screening cutoff): 14 min on 4 vCPUs (Intel Xeon)", "time_is_shared_with": ["r²SCAN with independent particles and G₀W₀'s gap", "r²SCAN with independent particles and G₀W₀'s gap, at long wavelengths"]}, {"method": "r²SCAN with independent particles and G₀W₀'s gap, at long wavelengths", "program": "our DFT code", "structure_from": "r²SCAN", "calculation": "an absorption spectrum", "qualified_as": {"refractive index": "a mean over directions", "birefringence": "in size"}, "notes": ["A shift to G₀W₀'s gap, with no excitons to draw the absorption back down, tends to make the index and its dispersion too low, most where the gap is wide."], "values": {"refractive index": 1.62, "birefringence": 0.0249}, "vCPU_hours": 3.3, "longest_run": "Our DFT code, G₀W₀@r²SCAN quasiparticle energies with their ground state (12 atoms, 2×2×2 k-mesh, 1,244 bands, 260 eV screening cutoff): 14 min on 4 vCPUs (Intel Xeon)", "time_is_shared_with": ["r²SCAN with independent particles and G₀W₀'s gap", "r²SCAN with independent particles and G₀W₀'s gap, at 589 nm"]}]}}